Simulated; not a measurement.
{"formula": "Pd8ZnAl2", "space_group": "C2/m", "property": "orbital make-up of the electronic states", "method": {"name": "r²SCAN, with Löwdin's projections of the states", "program": "our DFT code", "known_error": "In our tests on 61 crystals, our DFT code and VASP agreed within 0.05 eV on a centre and 1 point on a share nine times in ten, but another choice of orbitals often changes a share by 10 to 60% of itself, and typically moves a centre by 0.1 eV, or by 0.3 for an early metal's d and 0.7 for a metal's p."}, "notes": ["Our DFT code projects the states on free atoms' orbitals, made orthogonal by Löwdin's method, and our own script averages over energy, so counts and shares are approximate.", "A shell's centre is the mean energy of the middle 80% of its filled states, over all its element's atoms, and its marks are the means around their 10% and 90% points. Its count includes its share of the bonds, so a formally empty shell has one too.", "In our tests against measurement (in arXiv:1505.05245 and arXiv:2007.11150), r²SCAN put the d states of Zn and Cd 1.6 to 3.2 eV too high.", "Energies are from the Fermi level, and states are counted down to −12 eV, or −17 for Zn 3d and Al 3p. A shell may have gaps between its marks, so its centre is a mean and needn't be a level. Weight in a distant band can pull a mark far out, and the centre too.", "Densities of states are of both spins, and are converged to about 5%, except beside narrow peaks and in dips. Those at the Fermi level are averaged over about 0.1 eV, so beside a steep edge they take in its tail.", "The rest of the states lies in shells that aren't named, such as most elements' outer s, or in no orbital, as between the atoms. Most metals' empty p shells aren't projected on, so their neighbours' counts and shares take in part of that weight."], "values": {"filled_shells": {"Pd 4d": {"electrons_per_atom": 9.4, "centre_eV": -2.89, "lower_mark_eV": -4.9, "upper_mark_eV": -1.0}, "Zn 3d": {"electrons_per_atom": 10.0, "centre_eV": -7.1, "lower_mark_eV": -7.2, "upper_mark_eV": -6.5}, "Al 3p": {"electrons_per_atom": 2.0, "centre_eV": -4.06, "lower_mark_eV": -6.5, "upper_mark_eV": -1.0}}, "states_at_the_fermi_level_per_eV_per_atom": 0.34, "mean_states_per_eV_per_atom_in_ranges_from_the_fermi_level": {"−1.5 to 0 eV": 0.98, "−0.3 to 0 eV": 0.38, "0 to 0.3 eV": 0.32, "0 to 1.5 eV": 0.32}, "shares_at_the_fermi_level_percent": {"Pd 4d": 57, "Al 3p": 15, "the rest": 27}, "states_at_the_fermi_level_per_eV_per_atom_of_its_element": {"Pd 4d": 0.27, "Zn 3d": 0.007, "Al 3p": 0.29}}, "structure": {"cell": {"a": 13.468, "b": 4.071, "c": 6.159, "beta": 108.66}, "sites": [["Pd", "4i", 0.1039, 0, 0.4656], ["Pd", "4i", 0.1753, 0, 0.9313], ["Pd", "4i", 0.3443, 0, 0.7803], ["Pd", "4i", 0.4598, 0, 0.2657], ["Zn", "2a", 0, 0, 0], ["Al", "4i", 0.2831, 0, 0.3421]], "relaxed_in": "r²SCAN", "starting_structure": "a calculated one from the Alexandria database"}, "ground_state": {"method": "r²SCAN", "program": "our DFT code", "energy_above_hull_meV_per_atom": 27, "magnetic_order": "none"}, "notes_on_the_results": {"notes": ["Within 1.5 eV of the Fermi level the density of states, per eV and atom and averaged over about 0.1 eV, is highest (1.67) at the lower end of that range. Within 1.5 eV of the Fermi level it is lowest (0.29) at the upper end of that range."]}, "run_times": {"this_property": ["Our DFT code, r²SCAN single point with density of states (11 atoms, 486 k-points, 3,179-point k-mesh for the density of states): 82 s on 16 vCPUs (Intel Xeon)."]}}